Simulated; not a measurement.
{"formula": "ScCo5", "space_group": "F-43m", "property": "optical response and colour of a metal", "method": {"name": "r²SCAN", "program": "dft", "known_error": "In our tests on 21 metals, its reflectance near 633 nm missed the measured one by 4 percentage points in the median, but by 19 to 28 in copper, TiN and AuAl₂, and in an earlier test by 38 in VN."}, "notes": ["The spectrum is that of independent particles, without local fields or spin–orbit coupling. The free electrons' damping isn't calculated, but taken as 0.1 eV. The transitions between bands are smeared by 0.1 eV, and their lifetimes, which would smooth peaks and dips, are left out.", "A reflectance is a flat surface's at normal incidence, and the colour is that of its mirror reflection in daylight. They and ε are means over polarisations. The film is free-standing and has that mean ε, and the sunlight is AM1.5G. The sphere is far smaller than the wavelength, and a value for a range is a mean over photon energy.", "These are the figures of the magnetic order that is given, and can change much with that order. The plasma energy and colour can be far off if the moments are false.", "The lowest plasmon is taken as the first energy at which ε₁ rises through zero with an ε₂ under 2, or under 5 if that zero is sharp. The strongest peak of energy loss can lie far higher. Over 8 eV ε₁ often grazes zero, so the plasmon can be many eV wide, and another zero could have counted. Its energy hasn't been tested against measurement.", "The remaining notes are on the crystal's structure and ground state.", "r²SCAN puts the magnetic metals Cr, Fe and Co too low in energy beside many of their compounds, so one that has been made can seem unstable, most of all where that element is among its competing phases.", "r²SCAN can give a metal moments that are too large, or that the real one lacks, and can choose the wrong order."], "structure": {"cell": {"a": 6.699}, "sites": [["Sc", "4a", 0, 0, 0], ["Co", "4c", 0.25, 0.25, 0.25], ["Co", "16e", 0.6251, 0.6251, 0.6251]], "relaxed_in": "r²SCAN", "starting_structure": "a calculated one from the Alexandria database"}, "values": {"unscreened_plasma_energy_of_free_electrons_eV": 4.09, "lowest_plasmon_eV": 9.67, "interband_onset_eV": null, "reflectance_percent": {"450 nm": 61, "550 nm": 59, "633 nm": 64, "650 nm": 64}, "permittivity_at_633_nm": {"ε1": -8.5, "ε2": 25}, "interband_ε2": {"0.5 eV": 41, "0.75 eV": 64, "1 eV": 66, "1.25 eV": 40, "1.5 eV": 40, "2 eV": 24, "3 eV": 15, "5 eV": 8.0}, "plasmonic_quality_−ε1/ε2_at_633_nm": 0.33, "colour_CIELAB": {"L*": 82, "a*": 3, "b*": 0, "C*": 3}, "sunlight_absorbed_by_an_opaque_piece_percent": 35, "daylight_through_a_10_nm_film_percent": 20, "absorption_of_a_small_sphere_in_water_um2_per_um3": {"400 to 700 nm": 13, "700 to 1350 nm": 3.5}, "mean_interband_ε2_from_800_to_2500_nm": 52}, "ground_state": {"method": "r²SCAN", "program": "dft", "energy_above_hull_meV_per_atom": 46, "magnetic_order": "ferromagnetic"}, "notes_on_the_results": {"notes": ["The mean ε₁ first rises through zero at 0.56 eV, but with an ε₂ of 55 that is too damped to count as a plasmon. The lowest zero that is sharp, or has little loss, is the plasmon at 9.67 eV.", "Up to 8 eV, the mean ε₂ of the transitions between bands has a local peak of 61 at 0.9 eV. It is already over 1 at 0.3 eV, the lowest energy that is looked at, so no onset is given. A clear window, in which it stays under 1 just above the plasmon, is looked for only where the plasmon lies under 5 eV.", "The absorption of a small sphere of it in water has no strong, clear peak between 0.5 and 5 eV, but rises to 66 μm² per μm³ by 5 eV. The sphere's plasmon needs ε₁ near −3.5 and a small ε₂."]}, "run_times": {"this_property": ["r²SCAN single point with independent-particle optics (6 atoms, 11×11×11 k-mesh, 108 bands, k·p interpolation between the k-points, spin-polarised): 99 s on 4 vCPUs (Intel Xeon)."]}}